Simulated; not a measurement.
{"formula": "Tl3Sc3USe8", "space_group": "R-3m", "property": "magnetic ground state among collinear orders", "method": {"name": "r²SCAN+rVV10", "program": "dft", "known_error": "On compounds of Ce, Yb and the actinides in our tests, it told rightly whether a magnet has a net moment or is an antiferromagnet in 29 of 41, and gave moments to 30 of 43 that have no magnetic order. Its competing phases and elements may have used any of our builds. Put on one zero, their energies agreed within 0.13 meV per atom in nine of ten, but about one magnetic run in fifty ended in another state."}, "notes": ["The moments are spins alone, and a site's is that within a sphere whose radius is about 0.4 of its atom's shortest bond.", "The values with spin–orbit coupling rest on a further run, with no atom moved and the spins started along c. All the others leave it out. A small change in an actinide's spin doesn't show that the coupling matters little.", "A partly filled 5f shell has several states in r²SCAN, and a calculation can end in one that is up to 0.1 eV per atom above the lowest, with another gap and another ranking of the magnetic orders.", "The moments on uranium are the spins alone, without the orbital moment, which opposes the spin and is usually as large or larger. The real moments on uranium, and their order, may be quite different, or they may vanish.", "r²SCAN puts the filled 5f levels of uranium too high and the empty ones too low, so the real gap may be much wider than r²SCAN's."], "caution": "Some of these results are doubtful; see the notes after them.", "structure": {"cell": {"a": 7.925, "c": 22.997}, "sites": [["Tl", "9d", 0.5, 0, 0.5], ["Sc", "9e", 0.5, 0, 0], ["U", "3a", 0, 0, 0], ["Se", "6c", 0, 0, 0.2684], ["Se", "18h", 0.1603, 0.8397, 0.5997]], "relaxed_in": "r²SCAN+rVV10", "starting_structure": "a calculated one from the Alexandria database"}, "values": {"magnetic_order": "antiferromagnetic", "kind_of_order_is_decided_in_this_method": false, "net_moment_μB_per_formula_unit": 0.0, "site_moments_μB": {"U": [1.98, -1.98]}, "with_spin_orbit": {"sizes_of_spin_moments_μB": {"U": 1.82}}, "without_it_on_the_same_k_points": {"sizes_of_spin_moments_μB": {"U": 1.98}}, "list_of_orders": [{"order": "the ground state's order (spins opposed in half of the U–U pairs at 7.91 Å and none at 8.92 Å)", "energy_meV_per_magnetic_atom": -67}, {"order": "spins opposed in all of the U–U pairs at 7.91 Å and none at 8.92 Å", "energy_meV_per_magnetic_atom": -1.1}, {"order": "parallel spins", "energy_meV_per_magnetic_atom": 0}, {"order": "spins opposed in none of the U–U pairs at 7.91 Å and all at 8.92 Å", "energy_meV_per_magnetic_atom": 23}]}, "ground_state": {"method": "r²SCAN+rVV10", "program": "dft", "energy_above_hull_meV_per_atom": 15}, "notes_on_the_results": {"notes": ["By their coarse meshes of k-points, the list's energies can be several meV off.", "The magnetic order is undecided, since the states that were compared may fill their orbitals differently. The values are for the one that ends lowest. Spins are opposed in 2/3 of the U–U pairs at 7.93 Å and in 1/3 at 8.93 Å. The spins form alternating (101) layers, 6.6 Å apart. With its spins parallel, the net moment is 2.00 μB per formula unit, which counts the spin outside the spheres too.", "This is the lowest state found from 12 collinear starts. The list's distances and energies, per U, are from rougher runs with fewer k-points, on one structure close to the final one. With the two compared states relaxed and with the full k-points, this state lies 20 meV per U below parallel spins. The list leaves out further states, from +48 up. In the list, the state at +23 is a metal.", "Parallel spins weren't found with it split alike, so the difference between the two isn't a coupling of spins alone.", "A distortion to a lower symmetry strains the crystal by up to 0.3%, which is averaged out in the structure that is given.", "The ground state's band edges weren't searched for again with spin–orbit coupling, so its gap with that may be too wide."]}}